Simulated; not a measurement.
{"material": "amorphous B₄₈N₄₀Si₁₂ at 2.225 g/cm³", "family": "covalent amorphous films", "design": {"base": "B", "second": "N", "second_percent": 40, "third": "Si", "third_percent": 12, "fourth": null, "fourth_percent": 0, "packing": 71}, "nominal_atomic_percent": {"B": 48.0, "N": 40.0, "Si": 12.0}, "method": "One cell of this glass, which learned potentials quenched from the melt and DFT then relaxed. One cell's values scatter about the glass's. Springs hindered gas molecules from forming while it was hot, and where there is Si they also hinder any O from bonding to C or H. The density is an input. So fast a quench leaves far more dangling bonds than a real film has, and the composition may really crystallise or unmix. VASP then calculated the cells in r²SCAN+rVV10 at one k-point, without spin. A cell counts as relaxed if no force is over 0.15 eV/Å. A learned potential proposes how the ions follow a strain or a field, and directions in which it slides are pinned. That can leave one cell's modulus a fifth too high. The moduli are Voigt's averages, an upper bound. Neighbours are counted within 0.4 Å of the sum of their covalent radii but not across four-membered rings, and their means are over the atoms other than hydrogen. The mean bond length averages each kind of bond's median, and leaves out bonds to hydrogen. The formation energy is from the elements' crystals and molecules, whose runs had their own cutoff and k-meshes, with no correction. The electrons' responses are plain r²SCAN's. The spectrum is of independent electrons on a finer mesh, with the empty bands raised by HSE06's shift. The index is at 633 nm, from ε∞ in a finite field, with that spectrum's dispersion. A defect's absorption can pull a cell's index below √ε∞.", "check_against_measurements": {"summary": "Against measurements on deposited films, at their measured densities, this method's mean error, and its root-mean-square error in a change, were: Young's modulus 15% high and 31% (9 cases, and 4 with no value); index 31% high and 76% (10 cases, and 7 with no value); dielectric constant κ 4% low and 23% (13 cases, and 1 with no value). Over amorphous materials of all sorts, they were 1% high and 2% for 50 bond lengths, and 1% high and 13% for 53 coordination numbers. The index did no better than predicting no change. No formation energy or thermal conductivity was compared.", "properties": {"Young's modulus": {"bar": "missed, with an error in a change of 31%, against a bar of 22% and 143% for predicting no change", "least_change_taken_as_resolved": "37%"}, "dielectric constant κ": {"bar": "missed, with an error in a change of 23%, against a bar of 15% and 40% for predicting no change", "least_change_taken_as_resolved": "27%"}, "mean bond length": {"bar": "missed, with an error in a change of 2.7% among films, against a bar of 2% and 22% for predicting no change", "least_change_taken_as_resolved": "4%"}, "mean coordination number": {"bar": "missed, with an error in a change of 13% (15% among films), against a bar of 10% and 69% for predicting no change", "least_change_taken_as_resolved": "17%"}}, "failed": {"refractive index": "an error in a change of 76%, against a bar of 3.5% and 18% for predicting no change"}}, "atoms_in_the_cell": {"B": 48, "N": 40, "Si": 12}, "density_g_per_cm3": 2.225, "youngs_modulus_gpa": 156.839, "mean_coordination": 3.24, "mean_bond_length_angstrom": 1.613, "formation_energy_ev_per_atom": -0.656, "pressure_gpa": 1.203, "bulk_modulus_gpa": 109.941, "shear_modulus_gpa": 62.127, "hse06_gap_between_levels_at_gamma_ev": 0.941, "failures": ["It gave no response to a field. Its ε∞ was very uneven or far too large, as a level in the gap can make it, and is left out."], "structure_from_the_learned_potential": {"cubic_cell_side_angstrom": 10.186, "positions_angstrom": {"B": [[0.332, 7.758, 9.851], [8.989, 3.962, 2.313], [0.807, 0.677, 4.692], [4.29, 7.574, 8.223], [3.077, 3.206, 10.125], [6.021, 6.567, 6.631], [8.613, 7.306, 9.042], [5.486, 2.192, 3.989], [6.719, 0.706, 0.118], [0.554, 10.175, 9.601], [2.931, 3.97, 2.112], [2.242, 4.072, 3.648], [5.818, 5.953, 8.799], [7.876, 2.893, 7.695], [1.843, 6.791, 8.051], [6.837, 8.999, 8.769], [8.91, 1.524, 9.478], [6.867, 4.129, 7.118], [0.812, 2.423, 6.739], [4.477, 0.895, 3.35], [8.05, 3.669, 0.034], [6.76, 4.201, 5.344], [1.399, 4.828, 6.713], [9.055, 5.661, 0.552], [5.269, 3.324, 5.316], [2.485, 8.716, 9.285], [8.106, 8.351, 6.802], [2.699, 0.916, 9.837], [9.04, 1.013, 5.985], [4.784, 3.819, 8.535], [7.327, 5.623, 5.967], [9.657, 6.397, 6.929], [4.121, 5.422, 0.232], [8.987, 9.738, 5.058], [2.931, 5.583, 1.466], [7.584, 3.37, 4.153], [3.612, 5.832, 6.603], [9.185, 7.254, 4.778], [8.59, 9.327, 10.132], [3.505, 9.659, 5.699], [2.587, 7.834, 2.409], [7.119, 2.375, 1.935], [1.111, 2.079, 8.463], [5.437, 5.185, 4.773], [6.556, 5.476, 0.829], [4.609, 9.728, 9.718], [5.536, 5.657, 3.131], [0.53, 8.721, 3.498]], "N": [[6.784, 2.477, 3.342], [1.874, 8.931, 2.988], [8.267, 2.803, 9.087], [9.652, 5.149, 1.771], [7.219, 9.315, 7.409], [9.591, 6.672, 9.931], [1.571, 7.621, 9.156], [5.705, 7.152, 7.96], [7.73, 8.262, 9.648], [9.013, 5.917, 5.586], [6.405, 5.265, 2.195], [0.481, 3.777, 6.291], [1.969, 6.62, 1.908], [5.981, 9.926, 9.527], [8.107, 1.702, 6.8], [1.934, 9.979, 9.468], [10.104, 9.839, 4.151], [1.109, 4.924, 3.927], [8.577, 8.399, 5.416], [8.251, 3.113, 1.411], [7.777, 5.108, 0.024], [4.828, 6.194, 5.809], [0.831, 6.037, 7.285], [2.791, 4.686, 6.411], [3.918, 0.565, 0.28], [2.259, 2.241, 9.438], [8.782, 7.324, 7.62], [3.902, 8.615, 9.106], [10.004, 9.086, 10.152], [5.872, 4.667, 8.134], [8.154, 0.518, 10.157], [3.82, 4.29, 9.516], [0.062, 1.236, 9.114], [0.247, 1.392, 5.816], [8.93, 3.699, 3.755], [10.065, 7.389, 3.623], [5.457, 5.998, 0.019], [6.205, 1.69, 1.025], [3.234, 6.771, 7.615], [3.472, 2.91, 1.344]], "Si": [[3.287, 3.373, 5.305], [3.032, 1.169, 6.608], [4.534, 7.509, 2.755], [4.199, 7.981, 4.974], [0.585, 6.048, 2.726], [5.353, 0.054, 4.99], [4.541, 1.551, 1.53], [6.666, 0.707, 6.783], [5.923, 9.366, 2.945], [9.94, 4.455, 4.897], [4.939, 2.232, 7.307], [2.63, 0.144, 3.936]]}}, "structure_relaxed_by_dft": {"cubic_cell_side_angstrom": 10.186, "positions_angstrom": {"B": [[0.357, 7.805, 9.867], [8.922, 3.988, 2.312], [0.834, 0.651, 4.678], [4.291, 7.558, 8.212], [3.088, 3.224, 10.084], [6.003, 6.523, 6.662], [8.6, 7.301, 9.073], [5.457, 2.13, 3.955], [6.701, 0.731, 0.101], [0.556, 0.033, 9.562], [2.839, 3.971, 2.073], [2.232, 4.024, 3.674], [5.852, 5.975, 8.869], [7.92, 2.919, 7.697], [1.832, 6.788, 8.047], [6.848, 9.013, 8.802], [8.897, 1.564, 9.507], [6.992, 4.29, 7.252], [0.768, 2.437, 6.73], [4.466, 0.791, 3.277], [8.024, 3.712, 0.03], [6.691, 4.076, 5.36], [1.374, 4.828, 6.723], [9.08, 5.69, 0.549], [5.192, 3.205, 5.287], [2.481, 8.745, 9.199], [8.112, 8.325, 6.825], [2.678, 0.943, 9.751], [9.1, 0.995, 6.02], [4.855, 3.827, 8.572], [7.294, 5.535, 5.987], [9.626, 6.375, 6.95], [4.13, 5.432, 0.244], [9.016, 9.712, 5.095], [2.829, 5.557, 1.365], [7.555, 3.301, 4.15], [3.599, 5.798, 6.622], [9.168, 7.233, 4.781], [8.604, 9.358, 10.145], [3.462, 9.602, 5.669], [2.57, 7.807, 2.37], [7.077, 2.384, 1.894], [1.085, 2.123, 8.479], [5.591, 5.282, 4.855], [6.605, 5.566, 0.866], [4.594, 9.734, 9.684], [5.716, 5.722, 3.198], [0.509, 8.697, 3.489]], "N": [[6.74, 2.444, 3.306], [1.854, 8.898, 2.955], [8.267, 2.834, 9.094], [9.642, 5.136, 1.762], [7.229, 9.302, 7.42], [9.619, 6.715, 9.96], [1.567, 7.647, 9.13], [5.703, 7.126, 7.974], [7.745, 8.286, 9.671], [8.99, 5.894, 5.589], [6.605, 5.379, 2.252], [0.449, 3.771, 6.289], [1.923, 6.62, 1.828], [5.971, 9.928, 9.531], [8.157, 1.715, 6.809], [1.924, 10.02, 9.303], [10.107, 9.825, 4.158], [1.092, 4.887, 3.903], [8.579, 8.382, 5.438], [8.191, 3.146, 1.392], [7.793, 5.166, 10.18], [4.815, 6.186, 5.825], [0.811, 6.036, 7.283], [2.768, 4.654, 6.445], [3.886, 0.587, 0.211], [2.243, 2.276, 9.393], [8.761, 7.292, 7.646], [3.897, 8.626, 9.06], [10.029, 9.135, 10.157], [5.944, 4.668, 8.226], [8.142, 0.544, 10.168], [3.85, 4.307, 9.509], [0.046, 1.295, 9.132], [0.305, 1.372, 5.819], [8.89, 3.678, 3.749], [10.051, 7.363, 3.635], [5.456, 6.033, 0.081], [6.155, 1.744, 0.961], [3.226, 6.752, 7.611], [3.408, 2.902, 1.327]], "Si": [[3.192, 3.317, 5.326], [3.24, 1.134, 6.509], [4.515, 7.421, 2.699], [4.153, 7.957, 4.909], [0.569, 6.03, 2.707], [5.335, 0.097, 4.996], [4.502, 1.543, 1.488], [6.744, 0.694, 6.791], [5.876, 9.297, 2.98], [9.909, 4.446, 4.881], [5.046, 2.241, 7.332], [2.641, 0.09, 3.88]]}}, "run_times": ["melt and quenches on learned NEPs in LAMMPS, and an anneal on PET-MAD-S 1.6, 6 runs (100 atoms): 3,433 to 5,553 s each on 4 vCPUs (AMD EPYC, Intel Xeon).", "r²SCAN+rVV10 relaxation in VASP, 3 runs (100 atoms): 575 to 985 s each on 16 vCPUs (AMD EPYC).", "r²SCAN response to a field in VASP (100 atoms): 939 s on 16 vCPUs (Intel Xeon).", "r²SCAN response to a field in VASP (again, by damped steps, as the Born charges had missed their sum rule) (100 atoms): 6,498 s on 16 vCPUs (AMD EPYC).", "r²SCAN+rVV10 force constants in VASP (100 atoms): 612 s on 16 vCPUs (AMD EPYC).", "r²SCAN+rVV10 elastic constants in VASP, 3 runs (100 atoms): 717 to 1,080 s each on 16 vCPUs (AMD EPYC, Intel Xeon).", "HSE06 levels in VASP (100 atoms): 83 s on 16 vCPUs (AMD EPYC).", "r²SCAN optical spectrum in VASP (100 atoms): 305 s on 16 vCPUs (Intel Xeon)."]}